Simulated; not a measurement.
{"formula": "Ag2MnAlSe4", "space_group": "I-4", "property": "plasma frequency and Fermi velocity", "method": {"name": "r²SCAN+rVV10", "program": "The DFT code and BoltzTraP2 26.3.1", "known_error": "In our tests on 28 metals, its plasma frequencies missed the measured ones by 13% in the median and were mostly too high, most of all in the magnets Fe and FeSn, at 1.7 and 2.6 times the measured."}, "notes": ["BoltzTraP2 interpolated the bands from 150 irreducible k-points. The sums over the Fermi surface are at 300 K, without spin–orbit coupling. The plasma frequency is Drude's, unscreened. All electrons are taken to have one mean free path λ, which isn't calculated. Correlations that make electrons heavier are left out.", "These are the figures of the magnetic order that is given, and can change much with that order.", "The remaining notes are on the crystal's structure and ground state.", "Without a U, r²SCAN+rVV10 can turn an insulating sulfide or selenide with moments into a metal, as r²SCAN did GaV₄S₈ in our tests, though most such metals had no gap in HSE06 either.", "r²SCAN+rVV10 can give a metal moments that are too large, or that the real one lacks, and can choose the wrong order."], "caution": "The crystal's structure or ground state is in some doubt; see the notes after the results.", "structure": {"cell": {"a": 5.897, "c": 11.292}, "sites": [["Ag", "2a", 0, 0, 0], ["Ag", "2c", 0, 0.5, 0.25], ["Mn", "2b", 0, 0, 0.5], ["Al", "2d", 0, 0.5, 0.75], ["Se", "8g", 0.2229, 0.2562, 0.6278]], "relaxed_in": "r²SCAN+rVV10", "starting_structure": "a calculated one from the Alexandria database"}, "values": {"plasma_frequency_eV": 1.81, "rms_fermi_velocity_1e5_m_per_s": 2.65, "resistivity_times_mean_free_path_1e-16_ohm_m2": 46.1, "lowest_plasma_frequency_eV": 1.78, "highest_plasma_frequency_eV": 1.82, "resistivity_times_mean_free_path_along_best_axis_1e-16_ohm_m2": 43.8, "resistivity_times_mean_free_path_along_worst_axis_1e-16_ohm_m2": 51.5, "spin_polarisation_of_current_percent": 100}, "ground_state": {"method": "r²SCAN+rVV10", "program": "dft", "energy_above_hull_meV_per_atom": 58, "magnetic_order": "ferromagnetic"}, "notes_on_the_results": {"notes": ["The plasma frequency is 1.82 eV in the ab plane and 1.78 along c, with a root mean square of 1.81.", "The resistivity times λ is 43.8 × 10⁻¹⁶ Ω m² in the ab plane and 51.5 along c, with a harmonic mean of 46.1.", "The mean plasma frequency is 1.81 eV for the majority spin and 0.00 eV for the minority spin, which add in squares. In these sums the two spins have 0.44 and 0.00 states per eV and atom. With one relaxation time, the current's spin polarisation is 100%, in favour of the majority spin.", "The remaining notes are on the crystal's structure and ground state.", "The Mn ions lie on a symmetry axis and, by a rough count from the net moment, may have their d level partly filled. Uniform strains that split it led to no clearly lower state, but no run started from a Jahn–Teller distortion that alternates from ion to ion. So r²SCAN+rVV10 could have missed a gap that needs such a distortion, or an order of the orbitals or charges."]}, "run_times": {"this_property": ["r²SCAN+rVV10 single point with band energies, 3 runs (8 atoms, 432 k-points, spin-polarised): from 25 s (bands at 67 k-points) to 53 s (bands at 320 k-points) on 16 vCPUs (AMD EPYC), summing to 1.9 min.", "BoltzTraP2, band interpolation and Boltzmann transport, 2 runs (8 atoms, 5 bands): 3 s (67 irreducible k-points) and 3 s (150 irreducible k-points) on 4 vCPUs (AMD EPYC).", "Together these used 30 vCPU-minutes."]}}